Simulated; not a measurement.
{"formula": "CaPtO3", "space_group": "Cmcm", "property": "relaxed structure and ground state", "method": {"name": "RPBE", "program": "dft", "in_general": "The crystal is relaxed with density functional theory in a plane-wave PAW code, using RPBE, a GGA functional, with spin. DFT starts from a learned potential's guess (PET-MAD or PET-OMat) where that lies near the starting structure, and from the starting structure too where the guess goes far. A few collinear magnetic orders are tried wherever a moment survives, and the relaxation keeps the starting symmetry unless such an order lowers it. All this is at 0 K, for perfectly ordered crystals, without zero-point energy, spin–orbit coupling, a Hubbard U or long-range dispersion forces."}, "structure": {"cell": {"a": 3.209, "b": 10.114, "c": 7.494}, "sites": [["Ca", "4c", 0, 0.2532, 0.25], ["Pt", "4a", 0, 0, 0], ["O", "4c", 0, 0.917, 0.25], ["O", "8f", 0, 0.3732, 0.5458]], "relaxed_in": "RPBE", "starting_structure": "a measured one from the Crystallography Open Database", "before_relaxation": {"space_group": "Cmcm", "cell": {"a": 3.126, "b": 9.92, "c": 7.351}, "sites": [["Ca", "4c", 0, 0.25, 0.25], ["Pt", "4a", 0, 0, 0], ["O", "4c", 0, 0.9253, 0.25], ["O", "8f", 0, 0.377, 0.5451]]}}, "values": {"volume_Å3_per_atom": 12.16, "density_g_per_cm3": 7.73, "formation_energy_eV_per_atom": -1.399, "band_gap_eV": 1.18, "least_direct_gap_eV": 1.28, "magnetic_order": "none"}, "measured": ["Measured at an unlisted temperature: a = 3.126 Å, b = 9.920 Å and c = 7.351 Å (Ohgushi et al., Physics and Chemistry of Minerals, 2008; COD 9010961). That crystal was made under high pressure. The relaxed volume is 6.7% larger. In the measured cell, the relaxed fractional coordinates put every atom within 0.09 Å of its measured place."], "notes_on_the_results": {"notes": ["Relaxed CaPtO₃: space group Cmcm, 10 atoms in the primitive cell, 12.16 Å³ per atom, 7.73 g/cm³", "Neighbours: Ca has 8 O (2 at 2.31, 2 at 2.53 and 4 at 2.56 Å). Pt has 6 O (2 at 2.05 and 4 at 2.08 Å) [PtO₆ octahedron, angles 79 to 101°]. O1 has 2 Pt at 2.05 Å (132° apart) and 2 Ca at 2.31 Å. O2 has 2 Pt at 2.08 Å (101° apart) and 3 Ca (1 at 2.53 and 2 at 2.56 Å). The shortest Ca–Pt distance is 3.17 Å, Ca–Ca 3.21 Å and Pt–Pt 3.21 Å.", "Formation energy: −1.399 eV per atom, from fcc Ca (space group Fm-3m), fcc Pt (space group Fm-3m) and O₂ molecules.", "Magnetism: no moments survive from a start with parallel spins.", "Band gap (RPBE): 1.18 eV, indirect, from a point near k = (0.55, 0, 0) to a point near k = (0.35, 1, 0.31). The least direct gap is 1.28 eV, at a point near k = (0.37, 1, 0). Here k is in the reciprocal axes of the conventional cell."]}, "run_times": {"this_calculation": ["RPBE single point, 2 runs (10 atoms): 6 s (96 k-points, spin-polarised) and 8 s (324 k-points) on 4 vCPUs (AMD EPYC).", "RPBE relaxation (10 atoms, 96 k-points, 6 steps): 7 s on 4 vCPUs (AMD EPYC).", "RPBE single point with band energies, 2 runs (10 atoms, 96 k-points): 4 s (bands at 24 k-points) and 9 s (bands at 101 k-points) on 4 vCPUs (AMD EPYC).", "Together these used 2.3 vCPU-minutes."]}}